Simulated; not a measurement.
{"formula": "K3YF6", "space_group": "P2_1/c", "property": "the electronic and static permittivities, Born charges and optical vibrations at Γ", "method": {"name": "the dielectric response, starting from the crystal as relaxed in r²SCAN+D4", "program": "our DFT code", "run_in": "r²SCAN+D4", "as_run": ["Our DFT code calculated the response to a field by perturbation theory in r²SCAN, and the vibrations at Γ from displacements in r²SCAN+D4, for the relaxed crystal."], "by_quantity": ["birefringence: r²SCAN, of the electrons alone, at long wavelengths; in size", "electronic permittivity: r²SCAN", "refractive index: r²SCAN, of the electrons alone, at long wavelengths"], "in_general": "Perturbation theory gives the electronic permittivity and, except in most magnets, the Born charges. Where it can't take the ground state's functional, another stands in. Harmonic vibrations give the ions' part. Against measurements, r²SCAN's electronic permittivity was typically 5% off (HSE06's 2%), at worst 31% high or 66% low, and the top frequency 3%. Across 120 crystals, r²SCAN's static permittivity was typically 4% off below 20, and 21% above. Our DFT code gives the electrons' response and force constants. A repeat uses VASP. Our own scripts take slopes where runs give only forces or Berry phases, impose symmetry and sum rules, find the modes, and apply Gonze and Lee's formulas."}, "notes": ["Our DFT code calculated the response to a field by perturbation theory in r²SCAN, and the vibrations at Γ from displacements in r²SCAN+D4, for the relaxed crystal."], "structure": {"cell": {"a": 6.278, "b": 6.554, "c": 10.775, "beta": 124.16}, "sites": [["K", "2a", 0, 0, 0], ["K", "4e", 0.2223, 0.0559, 0.7429], ["Y", "2d", 0.5, 0, 0.5], ["F", "4e", 0.1698, 0.1789, 0.4489], ["F", "4e", 0.2505, 0.7323, 0.4226], ["F", "4e", 0.3971, 0.0639, 0.2748]], "relaxed_in": "r²SCAN+D4", "starting_structure": "a calculated one from the Materials Project"}, "values": {"electronic_permittivity": "1.95 (in r²SCAN)", "static_permittivity": 9.0, "refractive_index": "1.397 (in r²SCAN)", "birefringence": "0.008 (in r²SCAN)", "lowest_optical_vibration_at_Γ_in_cm⁻¹": 36, "highest_vibration_at_Γ_without_the_longitudinal_shift_in_cm⁻¹": 466, "highest_vibration_at_Γ_with_the_longitudinal_shift_in_cm⁻¹": 473}, "notes_on_the_results": {"notes": ["Electronic permittivity ε∞, with the ions held: 1.95 along b, and from 1.94 to 1.96 in the plane of a and c, with a mean of 1.95. Well below the gap and above the vibrations, the mean gives a refractive index of 1.397, and the birefringence is 0.008.", "Born charges in e, as means over directions: K1 +1.19, K2 +1.15, Y +3.36, F1 −1.14 (principal values −1.62, −0.92 and −0.89), F2 −1.14 (principal values −1.66, −0.91 and −0.86), F3 −1.14 (principal values −1.60, −0.98 and −0.84).", "Static permittivity, with the ions free and the cell held: 7.09 along b, and from 6.10 to 13.7 in the plane of a and c, with a mean of 8.97. Of the 7.02 that the ions add to the mean, 2.68 comes from the vibration at 47 cm⁻¹ (kinetic energy 58% F, 21% Y and 21% K). The lowest vibration that adds 0.1 or more is at 36 cm⁻¹ (53% F, 27% Y and 20% K), and adds 0.46. The polar vibrations' mean frequency, weighted by what each adds and taken over inverse squares, is 63 cm⁻¹.", "Optical vibrations at Γ, without the longitudinal shift, run from 36 to 466 cm⁻¹, and number 57. The lowest one's kinetic energy is 53% F, 27% Y and 20% K, and the highest one's 100% F. With the field that a long polar wave brings, the highest frequency in any direction is 473 cm⁻¹, and that vibration's kinetic energy is 71% F and 26% Y."]}, "run_times": {"this_calculation": ["Our DFT code, r²SCAN+D4 finite-difference Γ-point phonons with their ground state (20 atoms, 24 k-points): 55 s on 16 vCPUs (AMD EPYC).", "Our DFT code, r²SCAN DFPT permittivity and Born charges with their ground state (20 atoms, 24 k-points, further k-points of its own for the field's response): 13 s on 16 vCPUs (AMD EPYC).", "Together these used 18 vCPU-minutes."]}}